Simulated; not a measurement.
{"formula": "Mo2N", "space_group": "P6_3/mmc", "property": "optical response and colour of a metal", "method": {"name": "r²SCAN", "program": "dft", "known_error": "In our tests on 21 metals, its reflectance near 633 nm missed the measured one by 4 percentage points in the median, but by 19 to 28 in copper, TiN and AuAl₂, and in an earlier test by 38 in VN."}, "notes": ["The spectrum is that of independent particles, without local fields or spin–orbit coupling. The free electrons' damping isn't calculated, but taken as 0.1 eV. The transitions between bands are smeared by 0.1 eV, and their lifetimes, which would smooth peaks and dips, are left out.", "A reflectance is a flat surface's at normal incidence, and the colour is that of its mirror reflection in daylight. They and ε are means over polarisations. The film is free-standing and has that mean ε, and the sunlight is AM1.5G. The sphere is far smaller than the wavelength, and a value for a range is a mean over photon energy. The dip is the lowest clear local minimum from 390 to 750 nm, and its place is only rough.", "The lowest plasmon is taken as the first energy at which ε₁ rises through zero with an ε₂ under 2, or under 5 if that zero is sharp. The strongest peak of energy loss can lie far higher. Over 8 eV ε₁ often grazes zero, so the plasmon can be many eV wide, and another zero could have counted. Its energy hasn't been tested against measurement."], "structure": {"cell": {"a": 2.856, "c": 10.208}, "sites": [["Mo", "4f", "1/3", "2/3", 0.6128], ["N", "2c", "1/3", "2/3", 0.25]], "relaxed_in": "r²SCAN", "starting_structure": "a guess, made by putting other elements into another crystal's structure, and relaxing or resizing it with learned potentials"}, "values": {"unscreened_plasma_energy_of_free_electrons_eV": 5.35, "least_unscreened_plasma_energy_over_polarisations_eV": 5.18, "polarisation_of_plasmon_and_onset": "none, as they are those of the mean ε", "lowest_plasmon_eV": 12.49, "interband_onset_eV": null, "reflectance_percent": {"450 nm": 50, "550 nm": 49, "633 nm": 51, "650 nm": 51}, "permittivity_at_633_nm": {"ε1": 8.8, "ε2": 21}, "dip_in_reflectance": {"wavelength_nm": 490, "reflectance_percent": 47}, "interband_ε2": {"0.5 eV": 15, "0.75 eV": 19, "1 eV": 14, "1.25 eV": 19, "1.5 eV": 27, "2 eV": 21, "3 eV": 26, "5 eV": 19}, "colour_CIELAB": {"L*": 76, "a*": 3, "b*": 0, "C*": 3}, "sunlight_absorbed_by_an_opaque_piece_percent": 46, "daylight_through_a_10_nm_film_percent": 22, "width_of_hyperbolic_range_eV": 0.0, "absorption_of_a_small_sphere_in_water_um2_per_um3": {"400 to 700 nm": 9.0, "700 to 1350 nm": 4.8}, "mean_interband_ε2_from_800_to_2500_nm": 19}, "ground_state": {"method": "r²SCAN", "program": "dft", "energy_above_hull_meV_per_atom": 19, "magnetic_order": "none"}, "notes_on_the_results": {"notes": ["The free electrons' plasma energy is 5.35 eV (5.2 across c and 5.7 along c). The mean ε₁ first rises through zero at 0.99 eV, but with an ε₂ of 17 that is too damped to count as a plasmon. The lowest zero that is sharp, or has little loss, is the plasmon at 12.49 eV.", "Up to 8 eV, the mean ε₂ of the transitions between bands has local peaks of 20 at 0.7 eV, 29 at 1.6 eV and 26 at 3.0 eV. It is already over 1 at 0.3 eV, the lowest energy that is looked at, so no onset is given. A clear window, in which it stays under 1 just above the plasmon, is looked for only where the plasmon lies under 5 eV.", "At 633 nm, depending on the polarisation, it reflects 50% across c and 53% along c, a contrast of 3 points.", "Between 0.5 and 5 eV, a small sphere of it in water absorbs with its most prominent peak at 0.97 eV, where its cross-section for each volume is 6.1 μm² per μm³ and ε is −1.8 + 17i for the polarisation that absorbs most. By 5 eV that cross-section has risen further, to 28. The sphere's plasmon needs ε₁ near −3.5 and a small ε₂.", "From 3.93 eV to 4.84 eV, ε₁ is negative for one polarisation and positive for another, and that is the widest of several such stretches. But to count as hyperbolic it has to be larger in size than ε₂ in both, and no such range is 0.05 eV wide. Within that stretch it comes nearest at 4.40 eV, where ε is −3.7 + 19i across c and 4.9 + 21i along c."]}, "run_times": {"this_property": ["r²SCAN single point with independent-particle optics (6 atoms, 1,125 k-points, 44 empty bands): 8.0 min on 4 vCPUs (AMD EPYC)."]}}